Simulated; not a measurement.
{"material": "amorphous SiO₂/largely crystalline HfO₂ with an oxide layer of Ti", "family": "dipole layers between amorphous silica and largely crystalline hafnia", "design": {"dopant": "Ti", "codopant": null, "share": 50}, "added_cations_1e14_per_cm2": {"Ti": 7.26}, "method": "Learned potentials made this structure. NEP89 quenched the two films, and PET-MAD relaxed them, and then, with every mass set to 25 u, melted the middle of the stack at 5000 K, held it at 3200 K for 4.5 ps, cooled it to 1400 K in 9 ps and then to 100 K, and relaxed it. r²SCAN at 500 eV (PAW, Γ point, dipole correction) then relaxed it for up to 12 steps, towards 0.12 eV/Å. Atoms tagged 0 stayed where the potentials put them, and those tagged 2 moved as one body. The undoped stacks' and crystalline oxides' values were calculated beforehand in the DFT code, with the same PAW files. A threshold shift is the vacuum step of a blank, which is the same stack with a layer of HfO₂, less this stack's.", "check_against_measurements": "This method missed its check: for six elements, differences between mean shifts were 0.32 V off, where 0.25 was allowed and predicting no change gives 0.44. That supports a large change's direction, and not its size. The other quantities are unchecked. Measured with Ti alone, in other stacks: about +0.25 V for 1 nm of its oxide (Maeng et al., Applied Physics Letters 96, 082905, 2010).", "limits": "There is no silicon channel, gate metal or fixed charge, and the layer was put at the interface by hand. The potentials have no explicit long-range electrostatics. PET-MAD's energies favour large dipoles more than r²SCAN's do, so it probably exaggerates differences between layers. The slab's free faces can set its gap. The melt's height is fixed by an assumed volume for each oxide, which the added thickness mostly repeats.", "note": "This is one small glass. Its step scatters from glass to glass by 0.6 to 1.2 V, depending on the layer, so only the mean of many is a prediction. A state's shares are as the DFT code divides it among the atoms, and another division would give other shares.", "zero_of_the_shifts": "The blank only adds HfO₂ to HfO₂, which should shift nothing, yet its vacuum step lies 0.26 ± 0.05 V from that of the stack with no layer, for an unknown cause. So the zero of these shifts is unsure by about that much, and those from the blank were mostly more negative than the measured ones. This layer's mean shift is negative from the blank and positive from the stack with no layer, so the calculation doesn't show which way it moves a threshold.", "threshold_shift_of_all_cells_V": {"mean": -0.029, "standard_error": 0.062, "cells": 127, "mean_from_the_stack_with_no_layer": 0.234}, "r2SCAN": {"vacuum_step_hafnia_less_silica_eV": -1.718, "slab_gap_eV": 2.992, "highest_filled_state_shares": {"O": 0.94, "Si": 0.02, "Hf": 0.01, "Ti": 0.03}, "lowest_empty_state_shares": {"O": 0.21, "Si": 0.0, "Hf": 0.02, "Ti": 0.76}, "threshold_shift_V": 0.3, "largest_force_left_eV_per_angstrom": 0.111, "dopants": {"Ti": {"effective_coordination_number": 4.42, "oxygen_bond_angstrom": 1.877, "share_of_its_oxygens_on_Si": 0.39, "share_of_its_oxygens_on_Hf": 0.61}}, "Si_O_Si_bridges": 41, "oxygens_on_one_Si": 14, "O_O_bonds": 0}, "structure_from_the_learned_potentials": {"cell_angstrom": [10.5, 10.5, 29.0], "elements": "O O O O O O Si O O O O O Si Si O O Si O O Si O O Si Si O O O Si O Si Si O O O O O Si O O O Si O O Si Si Si O Si Si Si Si Si O O Si Si O O O O O Si O O Si O O O O O O O Hf O Hf Hf O Hf Hf Hf O Hf O O O O O O O Hf Hf O Hf Hf O O O O Hf O O O Hf O O O O Hf O O O O O Hf O O O Hf Hf Hf O Hf O O O Hf Hf O O O O O O O O O O Hf Hf O O O Hf O Ti Ti O O O O Ti O Ti O O O O O Ti O O O O O Ti Ti Ti O", "tags": "110111010000111101000011111101010110011010100010111110011111100110000001211121212222122121212111212211212112111221112111122221221122122221211122111111111111111111111111", "positions_angstrom": [[1.927, 7.586, 12.08], [2.488, 2.551, 14.382], [5.738, 10.232, 6.314], [4.739, 5.953, 11.213], [5.826, 9.964, 12.813], [4.936, 2.251, 9.56], [6.43, 6.566, 7.543], [10.112, 1.496, 14.782], [1.25, 0.537, 7.428], [0.655, 1.933, 5.307], [3.642, 8.702, 6.753], [6.142, 5.999, 9.064], [5.052, 5.878, 12.799], [5.176, 6.946, 10.028], [10.044, 1.384, 9.122], [6.585, 0.339, 10.458], [0.728, 7.141, 7.944], [2.248, 1.764, 9.508], [9.621, 7.134, 5.397], [8.644, 1.46, 8.282], [10.139, 5.967, 7.701], [3.02, 0.403, 5.634], [6.124, 7.326, 16.454], [6.413, 1.93, 10.171], [0.162, 9.434, 13.84], [7.632, 2.381, 9.213], [10.185, 8.724, 11.3], [2.312, 7.154, 13.61], [0.461, 9.756, 5.202], [5.521, 9.869, 11.222], [0.999, 1.764, 8.464], [3.8, 6.513, 13.577], [2.16, 6.698, 7.291], [10.296, 6.057, 11.569], [6.726, 3.547, 16.013], [4.944, 6.432, 6.828], [1.363, 0.512, 5.811], [6.503, 6.526, 13.059], [8.319, 8.452, 13.12], [7.773, 0.113, 8.056], [3.761, 1.123, 9.574], [8.379, 9.39, 5.885], [8.957, 5.958, 14.057], [7.14, 9.61, 6.942], [4.124, 10.233, 6.692], [3.674, 7.267, 7.463], [5.106, 4.334, 13.264], [10.28, 2.947, 6.292], [0.613, 7.402, 11.105], [9.579, 9.382, 12.644], [2.13, 2.706, 12.772], [7.79, 7.102, 13.861], [1.067, 6.206, 14.091], [0.056, 8.493, 7.348], [9.87, 8.713, 5.895], [5.008, 2.898, 12.579], [1.015, 1.588, 12.448], [0.983, 7.318, 9.538], [5.004, 1.789, 13.79], [9.007, 2.462, 17.533], [9.152, 0.449, 12.433], [9.252, 5.818, 6.345], [8.962, 2.128, 6.83], [5.714, 8.339, 10.684], [10.016, 1.658, 13.153], [9.746, 4.379, 5.701], [3.961, 7.389, 9.058], [6.796, 8.162, 7.606], [7.65, 5.815, 6.75], [4.055, 0.388, 8.185], [0.745, 3.134, 7.607], [3.528, 2.638, 11.938], [5.157, 6.736, 22.268], [8.895, 4.139, 19.655], [3.252, 3.014, 19.695], [8.39, 5.682, 18.493], [5.156, 2.852, 23.741], [6.804, 8.372, 19.664], [3.406, 4.148, 23.371], [1.875, 0.48, 18.127], [1.657, 2.853, 23.744], [6.908, 9.399, 23.369], [10.407, 0.369, 21.983], [6.906, 2.898, 21.787], [3.702, 9.787, 18.188], [5.159, 8.104, 23.739], [5.156, 0.045, 23.793], [7.635, 1.753, 14.374], [3.404, 2.898, 21.786], [10.374, 6.092, 15.844], [3.407, 9.399, 23.369], [1.582, 9.416, 19.61], [6.904, 4.148, 23.371], [10.372, 2.636, 19.38], [6.581, 9.796, 18.235], [3.792, 4.631, 18.653], [3.407, 0.37, 21.979], [1.372, 4.099, 19.512], [8.654, 6.735, 22.269], [10.41, 8.149, 21.783], [2.965, 7.467, 17.848], [8.599, 1.639, 20.128], [10.407, 9.396, 23.37], [1.7, 1.664, 20.075], [3.408, 5.621, 21.982], [10.422, 6.618, 18.226], [6.64, 1.682, 18.268], [1.656, 6.734, 22.267], [2.959, 0.319, 16.015], [9.49, 3.212, 12.844], [8.715, 10.302, 16.311], [8.657, 8.104, 23.74], [8.656, 0.045, 23.798], [7.084, 2.983, 19.707], [1.321, 2.479, 17.29], [5.132, 9.764, 20.204], [10.407, 2.896, 21.789], [8.382, 0.448, 18.124], [10.458, 8.204, 19.639], [2.082, 5.718, 18.512], [7.21, 7.561, 15.301], [5.158, 1.485, 22.268], [3.408, 8.148, 21.784], [1.656, 5.294, 23.794], [5.156, 5.294, 23.796], [8.735, 2.992, 15.671], [1.656, 1.485, 22.271], [8.658, 2.854, 23.744], [4.961, 8.435, 16.265], [5.168, 2.039, 20.197], [8.653, 5.294, 23.797], [6.905, 5.621, 21.981], [1.787, 6.935, 20.161], [6.91, 8.149, 21.784], [1.656, 8.103, 23.738], [6.909, 0.373, 21.981], [1.657, 0.044, 23.796], [3.461, 8.4, 19.69], [10.406, 4.148, 23.373], [1.502, 4.164, 12.521], [5.136, 7.178, 20.08], [8.525, 6.951, 20.128], [8.658, 1.486, 22.272], [10.404, 5.621, 21.983], [1.722, 3.479, 15.902], [10.284, 9.649, 15.636], [5.348, 5.91, 16.311], [10.41, 0.737, 18.562], [1.67, 5.237, 16.596], [0.073, 4.015, 15.092], [5.183, 0.477, 18.798], [1.157, 9.497, 16.903], [10.377, 4.877, 12.96], [9.825, 7.938, 15.845], [3.671, 1.662, 18.286], [2.499, 8.212, 14.843], [3.875, 3.317, 16.266], [8.862, 5.042, 16.661], [6.41, 0.551, 14.264], [6.984, 7.22, 17.886], [8.801, 9.304, 19.368], [6.582, 4.556, 18.546], [4.056, 0.034, 10.776], [5.563, 0.639, 15.871], [4.057, 1.635, 15.495], [3.181, 8.817, 16.413], [5.444, 4.253, 16.95], [6.289, 2.68, 11.624]]}, "structure_after_r2SCAN": {"cell_angstrom": [10.5, 10.5, 29.0], "elements": "O O O O O O Si O O O O O Si Si O O Si O O Si O O Si Si O O O Si O Si Si O O O O O Si O O O Si O O Si Si Si O Si Si Si Si Si O O Si Si O O O O O Si O O Si O O O O O O O Hf O Hf Hf O Hf Hf Hf O Hf O O O O O O O Hf Hf O Hf Hf O O O O Hf O O O Hf O O O O Hf O O O O O Hf O O O Hf Hf Hf O Hf O O O Hf Hf O O O O O O O O O O Hf Hf O O O Hf O Ti Ti O O O O Ti O Ti O O O O O Ti O O O O O Ti Ti Ti O", "tags": "110111010000111101000011111101010110011010100010111110011111100110000001211121212222122121212111212211212112111221112111122221221122122221211122111111111111111111111111", "positions_angstrom": [[1.872, 7.718, 12.03], [2.395, 2.718, 14.286], [5.738, 10.232, 6.314], [4.691, 5.978, 11.189], [5.759, 9.996, 12.828], [4.929, 2.262, 9.531], [6.43, 6.566, 7.543], [10.005, 1.647, 14.667], [1.25, 0.537, 7.428], [0.655, 1.933, 5.307], [3.642, 8.702, 6.753], [6.142, 5.999, 9.064], [4.981, 5.948, 12.775], [5.177, 6.964, 10.019], [10.044, 1.38, 9.117], [6.567, 0.378, 10.495], [0.728, 7.141, 7.944], [2.246, 1.777, 9.5], [9.621, 7.134, 5.397], [8.644, 1.46, 8.282], [10.139, 5.967, 7.701], [3.02, 0.403, 5.634], [6.012, 7.515, 16.326], [6.4, 1.962, 10.164], [0.071, 9.587, 13.737], [7.633, 2.388, 9.21], [10.151, 8.864, 11.2], [2.243, 7.268, 13.549], [0.461, 9.756, 5.202], [5.494, 9.895, 11.228], [0.999, 1.764, 8.464], [3.722, 6.6, 13.533], [2.16, 6.698, 7.291], [10.204, 6.212, 11.535], [6.61, 3.728, 15.887], [4.944, 6.432, 6.828], [1.363, 0.512, 5.811], [6.427, 6.618, 13.008], [8.261, 8.562, 12.984], [7.773, 0.113, 8.056], [3.755, 1.135, 9.56], [8.379, 9.39, 5.885], [8.862, 6.101, 14.0], [7.14, 9.61, 6.942], [4.124, 10.233, 6.692], [3.674, 7.267, 7.463], [5.044, 4.406, 13.253], [10.28, 2.947, 6.292], [0.563, 7.524, 11.062], [9.505, 9.522, 12.525], [2.054, 2.849, 12.671], [7.708, 7.25, 13.77], [0.991, 6.331, 14.025], [0.056, 8.493, 7.348], [9.87, 8.713, 5.895], [4.94, 2.987, 12.52], [0.943, 1.725, 12.355], [0.982, 7.359, 9.522], [4.889, 1.851, 13.707], [8.859, 2.628, 17.396], [9.078, 0.588, 12.309], [9.252, 5.818, 6.345], [8.962, 2.128, 6.83], [5.701, 8.367, 10.679], [9.935, 1.797, 13.036], [9.746, 4.379, 5.701], [3.961, 7.389, 9.058], [6.796, 8.162, 7.606], [7.65, 5.815, 6.75], [4.055, 0.388, 8.185], [0.745, 3.134, 7.607], [3.464, 2.765, 11.859], [4.988, 6.963, 22.157], [8.736, 4.329, 19.517], [3.094, 3.205, 19.576], [8.253, 5.874, 18.372], [4.987, 3.079, 23.631], [6.658, 8.561, 19.55], [3.237, 4.375, 23.261], [1.711, 0.669, 18.022], [1.488, 3.08, 23.633], [6.739, 9.626, 23.258], [10.238, 0.596, 21.872], [6.738, 3.126, 21.676], [3.544, 9.976, 18.088], [4.99, 8.331, 23.628], [4.987, 0.272, 23.683], [7.523, 1.868, 14.299], [3.236, 3.124, 21.676], [10.25, 6.273, 15.743], [3.238, 9.626, 23.258], [1.423, 9.612, 19.51], [6.735, 4.375, 23.261], [10.207, 2.831, 19.279], [6.436, 9.986, 18.148], [3.637, 4.83, 18.569], [3.238, 0.598, 21.869], [1.201, 4.285, 19.36], [8.486, 6.962, 22.159], [10.241, 8.376, 21.672], [2.817, 7.657, 17.737], [8.43, 1.848, 20.018], [10.238, 9.623, 23.26], [1.542, 1.873, 19.969], [3.239, 5.848, 21.872], [10.269, 6.828, 18.113], [6.482, 1.882, 18.168], [1.487, 6.962, 22.156], [2.853, 0.468, 15.884], [9.399, 3.344, 12.73], [8.577, 10.463, 16.209], [8.488, 8.33, 23.63], [8.487, 0.272, 23.688], [6.92, 3.186, 19.59], [1.191, 2.633, 17.148], [4.969, 9.967, 20.105], [10.239, 3.123, 21.679], [8.233, 0.634, 18.006], [10.305, 8.407, 19.52], [1.936, 5.912, 18.406], [7.112, 7.774, 15.187], [4.989, 1.712, 22.158], [3.239, 8.375, 21.674], [1.487, 5.521, 23.684], [4.987, 5.522, 23.685], [8.622, 3.166, 15.54], [1.488, 1.712, 22.16], [8.489, 3.081, 23.633], [4.852, 8.627, 16.175], [5.003, 2.243, 20.084], [8.484, 5.521, 23.687], [6.736, 5.848, 21.871], [1.628, 7.134, 20.051], [6.741, 8.376, 21.673], [1.487, 8.33, 23.627], [6.74, 0.6, 21.87], [1.489, 0.271, 23.686], [3.301, 8.6, 19.582], [10.237, 4.376, 23.262], [1.424, 4.306, 12.419], [4.975, 7.381, 19.97], [8.359, 7.149, 20.017], [8.49, 1.713, 22.162], [10.235, 5.848, 21.873], [1.604, 3.659, 15.787], [10.163, 9.835, 15.52], [5.253, 6.093, 16.156], [10.254, 0.929, 18.476], [1.521, 5.398, 16.516], [-0.044, 4.183, 14.967], [5.029, 0.673, 18.7], [1.022, 9.689, 16.805], [10.296, 4.999, 12.886], [9.712, 8.123, 15.716], [3.518, 1.855, 18.173], [2.403, 8.357, 14.755], [3.757, 3.505, 16.17], [8.755, 5.202, 16.567], [6.309, 0.649, 14.242], [6.848, 7.413, 17.765], [8.655, 9.504, 19.264], [6.438, 4.753, 18.418], [4.036, 0.061, 10.776], [5.452, 0.827, 15.839], [3.948, 1.806, 15.419], [3.068, 9.007, 16.314], [5.333, 4.438, 16.818], [6.238, 2.755, 11.594]]}, "run_times": ["melt and quench of 2 cells with the learned potential PET-MAD, 64 runs (168 atoms): 2,288 to 5,323 s each on 4 vCPUs (AMD EPYC, Intel Xeon).", "r²SCAN relaxation, 128 runs (168 atoms): 71 to 881 s each on 16 vCPUs (AMD EPYC, Intel Xeon).", "HSE06 single point, 4 runs (168 atoms): 429 to 846 s each on 16 vCPUs (AMD EPYC, Intel Xeon)."]}